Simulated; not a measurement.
{"formula": "Hf2RuPdBi2", "space_group": "I-42d", "property": "point defect", "of": {"defect": "Sb on Bi's site"}, "method": {"name": "HSE06 supercell at one k-point, with the atoms held where r²SCAN left them after a search in PBEsol, and corrected for its size", "program": "VASP 6.6.1, with our DFT code for the band gap and the permittivities, and pydefect 0.10.1 for the correction"}, "notes": ["Charges from +2 to −2 were calculated, in a supercell of 60 atoms whose images lie 12.0 Å apart. There, at one mean-value k-point, away from Γ, VASP relaxed 15 defect structures with PBEsol, and then, with r²SCAN, the best at each charge that the defect held. A relaxation stops, often at its first step in the second functional, once it is predicted to gain under 4 meV more in the first or 8 meV in the second, and that gain is counted. One that runs out of steps may have up to 50 meV left. The size correction (after Kumagai and Oba) uses a static permittivity of 25 to 26 by axis, from our DFT code's perturbation theory with r²SCAN. That functional gives this crystal a direct gap of only 0.34 eV, so the permittivity is a rough one, from a coarse k-mesh that avoids the points of high symmetry.", "An electron that might trap itself beside it wasn't sought. Only the nearest neighbours are listed, so longer bonds may be left out.", "The remaining notes are on the crystal's structure and ground state.", "Without spin–orbit coupling, the gap in r²SCAN of a compound of Pb, Bi or Po can be far wider than the real one, as it is in PbTe and Bi₂Te₃."], "values": {"host_band_gap_eV": 0.55, "stable_charges": [0], "transition_levels": []}, "structure": {"cell": {"a": 6.424, "c": 12.797}, "sites": [["Hf", "8d", 0.2403, 0.25, 0.125], ["Ru", "4a", 0, 0, 0], ["Pd", "4b", 0, 0, 0.5], ["Bi", "8d", 0.7517, 0.25, 0.125]], "relaxed_in": "r²SCAN", "starting_structure": "a calculated one from the Open Quantum Materials Database"}, "ground_state": {"method": "r²SCAN", "program": "our DFT code", "energy_above_hull_meV_per_atom": 31, "magnetic_order": "none"}, "notes_on_the_results": {"notes": ["VASP then ran HSE06 on one of the defect's structures and on the perfect cell, with the atoms held. Those are the states that were stable in r²SCAN or might become so, and the hybrid hasn't tested any other charge. The valence-band top is the perfect cell's highest level, moved by r²SCAN's step from its k-point to the true top, and the gap of 0.6 eV is HSE06's by our DFT code. These values leave out spin–orbit coupling, which widens the ground state's gap by 0.03 eV.", "The defect is neutral at every Fermi level, with no level found in the gap. No positive state was found to be stable in the gap. No negative state was found to be stable in the gap.", "Counting from the valence-band top, the study from r²SCAN's energies, in the same gap, has no level in the gap.", "At a charge of 0, it has 2 Ru at 2.71 Å, 2 Pd at 2.74 Å and 6 Hf at 3.10 to 3.28 Å, where Bi had 2 Ru at 2.77 Å, 2 Pd at 2.78 Å and 6 Hf at 3.14 to 3.29 Å."], "on_the_method": {"known_error": "This sort of defect wasn't checked systematically, but donors' levels deeper than 0.1 eV were 0.3 eV from measured ones on average, and anion vacancies' 0.5 eV."}}, "run_times": {"this_property": ["Our DFT code, r²SCAN single point (12 atoms, 32 k-points): 10 s on 4 vCPUs (AMD EPYC).", "Our DFT code, HSE06 single point with band energies (12 atoms, 75 k-points, bands at 2 k-points): 2.3 min on 16 vCPUs (AMD EPYC).", "Our DFT code, r²SCAN single point with band energies (12 atoms, 75 k-points, bands at 4 k-points): 17 s on 4 vCPUs (AMD EPYC).", "Our DFT code, r²SCAN DFPT permittivity and Born charges with their ground state (12 atoms, 32 k-points): 19 min on 4 vCPUs (AMD EPYC).", "Our DFT code, r²SCAN DFPT Γ-point phonons with their ground state (12 atoms, 32 k-points): 15 min on 16 vCPUs (AMD EPYC).", "pydefect, finite-size charge corrections, 12 runs: 2 s each on 4 vCPUs, summing to 24 s.", "Its runs, timed or not, include those on the perfect crystal, and the semilocal search for the defect's structures."]}}